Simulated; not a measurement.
{"formula": "Ba2SrWO6", "space_group": "Pn-3", "property": "relaxed structure and formation energy", "method": {"name": "r²SCAN", "program": "dft", "known_error": "On oxides and halides in our tests, it missed measured formation enthalpies by 0.07 eV per atom and volumes by 1% on average. Its competing phases and elements may have used any of our builds. Put on one zero, their energies agreed within 0.13 meV per atom in nine of ten, but about one magnetic run in fifty ended in another state."}, "notes": ["A learned potential took the relaxation's first steps, and DFT finished it. No distortion of lower symmetry was looked for, except any that an order of spins or orbitals brings, so the crystal may be unstable against one.", "The values with spin–orbit coupling rest on a further run, with no atom moved. All the others leave it out.", "The hull is built from a list of measured and predicted phases of these elements, in the same method. Most of those were relaxed by a learned potential and then loosely by DFT, which in a few left the potential's cell as it was.", "In our tests the cohesive energies of 22 transition metals missed by 0.4 eV per atom on average, and a compound carries its elements' errors in proportion.", "A label such as Ba1 counts that element's sites, in the structure's order.", "The formation energy is relative to bcc Ba, fcc Sr (ferromagnetic in r²SCAN, unlike the real metal; the moments lower that metal by about 8 meV per Sr atom), bcc W and O₂ molecules.", "The relaxed crystal is itself among the listed phases, one from the Materials Project.", "In a wide-gap oxide of Ti, V, Nb, Ta, Mo or W, the gap in r²SCAN is typically 0 to 15% below the measured edge of absorption, by our tests."], "structure": {"origin_choice": 2, "cell": {"a": 8.601}, "sites": [["Ba", "2a", 0.25, 0.25, 0.25], ["Ba", "6d", 0.25, 0.75, 0.75], ["Sr", "4b", 0, 0, 0], ["W", "4c", 0.5, 0.5, 0.5], ["O", "24h", 0.0232, 0.5261, 0.7787]], "relaxed_in": "r²SCAN", "before_relaxation": {"source": "a calculated one from the Materials Project", "space_group": "Pn-3", "origin_choice": 2, "cell": {"a": 8.725}, "sites": [["Ba", "2a", 0.25, 0.25, 0.25], ["Ba", "6d", 0.25, 0.75, 0.75], ["Sr", "4b", 0, 0, 0], ["W", "4c", 0.5, 0.5, 0.5], ["O", "24h", 0.0248, 0.528, 0.778]]}}, "values": {"formation_energy_eV_per_atom": -2.983, "energy_above_hull_meV_per_atom": 12, "cohesive_energy_eV_per_atom": 6.07, "band_gap_eV": 3.31, "gap_is_direct": true, "least_direct_gap_eV": 3.31, "density_g_per_cm3": 6.7, "volume_Å3_per_atom": 15.9, "magnetic_order": "none", "formation_energy_with_spin_orbit_eV_per_atom": -2.978, "band_gap_with_spin_orbit_eV": 3.29, "least_direct_gap_with_spin_orbit_eV": 3.29, "dimensions_of_bonding": 3, "is_polar": false, "nearest_neighbours_Å": {"W–O": 1.93, "Sr–O": 2.42, "Ba–O": 2.75}, "neighbours": {"Ba1": "12 O at 3.05 Å", "Ba2": "12 O (4 at 2.75, 4 at 3.08 and 4 at 3.35 Å) [distorted BaO₁₂ cuboctahedron]", "Sr": "6 O at 2.42 Å [SrO₆ octahedron]", "W": "6 O at 1.93 Å [WO₆ octahedron]", "O": "1 W at 1.93 Å, 1 Sr at 2.42 Å and 4 Ba at 2.75 to 3.35 Å"}, "shortest_distances_of_other_pairs_Å": {"Ba–Sr": 3.72, "Ba–W": 3.72}, "lowest_mixture_of_other_formulas": [{"formula": "Ba3WO6", "space_group": "P1", "share_of_atoms": 0.667, "formation_energy_eV_per_atom": -2.94, "structure_is_by_analogy": true}, {"formula": "Sr3WO6", "space_group": "Cc", "share_of_atoms": 0.333, "formation_energy_eV_per_atom": -2.993, "structure_is_from": "the Materials Project"}], "energy_above_that_mixture_meV_per_atom": -25}, "notes_on_the_results": {"notes": ["Through its 12 O, each Ba shares faces with 6 Ba, 4 Sr and 4 W, and corners with 12 Ba. Through its 6 O, Sr shares faces with 8 Ba, and corners with 6 W. Through its 6 O, W shares faces with 8 Ba, and corners with 6 Sr.", "The crystal lies 12 meV per atom above another structure of this formula, one from the Materials Project in space group C2/m. That structure has a formation energy of −2.995 eV per atom and 15.8 Å³ per atom, and is listed with 10 atoms in its primitive cell. On its own mesh of k-points, that structure's gap is 3.3 eV in r²SCAN. The Materials Project or the COD lists a sample in that space group.", "No moments survive from a start with parallel spins.", "The band gap is direct, at Γ."]}, "run_times": {"relaxation_and_ground_state": ["The learned potential PET-MAD, first guess at the structure, which DFT may not use (40 atoms): 15 s on 4 vCPUs (AMD EPYC).", "r²SCAN single point (40 atoms, 3×3×3 k-mesh, spin-polarised): 15 s on 16 vCPUs (Intel Xeon).", "r²SCAN single point, 2 runs (40 atoms): 29 s (3×3×3 k-mesh) and 49 s (54 k-points) on 4 vCPUs (Intel Xeon).", "r²SCAN relaxation (40 atoms, 3×3×3 k-mesh, 3 steps): 13 s on 16 vCPUs (Intel Xeon).", "r²SCAN single point with band energies (40 atoms, 3×3×3 k-mesh, bands at 31 k-points): 28 s on 16 vCPUs (Intel Xeon).", "r²SCAN single point with band energies (40 atoms, 3×3×3 k-mesh, bands at 3 k-points): 28 s on 4 vCPUs (Intel Xeon).", "r²SCAN+SOC single point with band energies (40 atoms, 3×3×3 k-mesh, bands at 9 k-points): 32 s on 16 vCPUs (Intel Xeon).", "Together these used 32 vCPU-minutes."]}}